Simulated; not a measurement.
{"formula": "SrNiIrSn2", "space_group": "I-4m2", "property": "electric field gradients and quadrupole couplings", "method": {"name": "r²SCAN", "program": "our DFT code", "known_error": "These runs use our DFT code's usual PAW data, as the ground state did."}, "notes": ["The gradients are for atoms at rest. Vzz is the tensor's principal value of largest size. A coupling is the size of eQVzz/h, for the isotope's tabulated quadrupole moment Q (Stone, IAEA, INDC(NDS)-0833, 2021).", "Spin–orbit coupling is left out, which can move the gradients at and beside Ir and Sn. In our tests it moved some heavy elements' by next to nothing, and Bi's in Bi₂Se₃ by over half.", "The gradients are those of the magnetic state, whose order, uneven filling of the orbitals or slight distortion can give a site a gradient or an asymmetry that the structure's symmetry forbids. Where it makes a site's atoms differ, the largest is given. An NQR line leaves out the hyperfine field of that order, which would split it."], "caution": "Some of these results are doubtful; see the notes after them.", "structure": {"cell": {"a": 4.421, "c": 11.382}, "sites": [["Sr", "2a", 0, 0, 0], ["Ni", "2c", 0, 0.5, 0.25], ["Ir", "2d", 0, 0.5, 0.75], ["Sn", "4e", 0, 0, 0.3676]], "relaxed_in": "r²SCAN", "starting_structure": "a calculated one from the Alexandria database"}, "values": {"sites": {"Sr": {"Vzz_1e21_V_per_m2": -3.13, "asymmetry": 0.0, "isotope": "87Sr", "quadrupole_coupling_size_MHz": 23.1, "highest_NQR_line_MHz": 3.85}, "Ni": {"Vzz_1e21_V_per_m2": -4.3, "asymmetry": 0.0, "isotope": "61Ni", "quadrupole_coupling_size_MHz": 16.8, "highest_NQR_line_MHz": 8.41}, "Ir": {"Vzz_1e21_V_per_m2": -8.76, "asymmetry": 0.0, "Vzz_axis": "along c", "isotope": "191Ir", "quadrupole_coupling_size_MHz": 173, "highest_NQR_line_MHz": 86.5}, "Sn": {"Vzz_1e21_V_per_m2": -11.4, "asymmetry": 0.8}}}, "ground_state": {"method": "r²SCAN", "program": "our DFT code", "energy_above_hull_meV_per_atom": 92, "magnetic_order": "antiferromagnetic", "kind_of_order_is_decided_in_this_method": false}, "notes_on_the_results": {"notes": ["By Löwdin's projections in our DFT code, Ir's d orbitals hold 8.22 electrons, and dxy + dx²−y² − (dxz + dyz)/2 − dz² is −0.13, with z along the axis of Vzz. These counts move charge from anions to cations, so they compare only between sites with like neighbours, and to about 0.03 electron. A positive imbalance makes Vzz more positive, but uneven p orbitals, which aren't counted, often outweigh it.", "The gradient at Ir is less sure than the known error says.", "The gradient at Ni is less sure than the known error says. In our repeats of gradients over 0.3 × 10²¹ V/m² that passed our other checks, our DFT code's and VASP's sizes differed by over a quarter at 17 of 48 sites of Ni, against 4% of the sites of most other elements.", "At Sr, Ni and Sn, a coarser mesh of k-points may change the gradient by up to a quarter, or by 0.04 × 10²¹ V/m² where it is small.", "Where the asymmetry is near 1, Vzz's sign and axis say little.", "The remaining notes are on the crystal's structure and ground state.", "The magnetic order is undecided, since the lowest states are too close to rank with confidence. Only some starts reach its moments, and DFT often gives such a metal moments that the real one lacks, so this one's may not be real."]}, "run_times": {"this_property": ["Our DFT code, r²SCAN single point with electric field gradients (10 atoms, 1,690 k-points, spin-polarised): 48 s on 16 vCPUs (Intel Xeon).", "Our DFT code, r²SCAN single point with electric field gradients on a coarser k-mesh as a check (10 atoms, 800 k-points, spin-polarised): 3.5 min on 4 vCPUs (Intel Xeon).", "Our DFT code, r²SCAN single point (10 atoms, 432 k-points, spin-polarised): 52 s on 16 vCPUs (Intel Xeon).", "Together these used 41 vCPU-minutes."]}}